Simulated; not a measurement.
{"formula": "CoPd3O6", "space_group": "Cmmm", "property": "orbital make-up of the electronic states", "method": {"name": "r²SCAN+U (U = 2.3 eV on Co), with Löwdin's projections of the states", "program": "our DFT code", "known_error": "In our tests on eleven compounds of Cr to Ni, VASP's U, which acts on other orbitals than our DFT code's, gave the d states 1 to 9 points more of the valence edge, in one made the lowest empty state another band's, and moved the d states' centre up by up to 0.4 eV and the anion's p down by up to 0.6 in the five where those were compared, while another choice of orbitals often changes a share by 10 to 60% of itself."}, "notes": ["Our DFT code projects the states on free atoms' orbitals, made orthogonal by Löwdin's method, and our own script averages over energy, so counts and shares are approximate.", "A shell's centre is the mean energy of the middle 80% of its filled states, over all its element's atoms, and its marks are the means around their 10% and 90% points. Its count includes its share of the bonds, so a formally empty shell has one too.", "What a shell has below the lowest energy that is counted, as in the 2s bands of N, O and F, is left out, so its count can be short.", "Energies are from the valence-band top, and states are counted down to −12 eV. A shell may have gaps between its marks, so its centre is a mean and needn't be a level. Weight in a distant band can pull a mark far out, and the centre too.", "The U lowers the filled states of the shell that it acts on and raises the empty ones, so these figures depend on its size.", "The shares of the highest filled and the lowest empty state are means over any states that are degenerate with them. Those within 0.3 eV can differ, since a flatter band nearby can outweigh that state.", "The rest of the states lies in shells that aren't named, such as most elements' outer s, or in no orbital, as between the atoms. Most metals' empty p shells aren't projected on, so their neighbours' counts and shares take in part of that weight.", "The remaining notes are on the crystal's structure and ground state.", "In our tests on oxides, the gap in r²SCAN with a U missed measured ones by 0.5 eV on average, and was about as often too wide as too narrow.", "r²SCAN+U can choose the wrong magnetic order, or give one to a crystal that really has none."], "caution": "The crystal's structure or ground state is in some doubt; see the notes after the results.", "values": {"filled_shells": {"Co 3d": {"electrons_per_atom": 7.2, "centre_eV": -3.26, "lower_mark_eV": -5.7, "upper_mark_eV": -1.1}, "Pd 4d": {"electrons_per_atom": 8.1, "centre_eV": -3.8, "lower_mark_eV": -7.2, "upper_mark_eV": -1.3}, "O 2p": {"electrons_per_atom": 4.9, "centre_eV": -4.27, "lower_mark_eV": -7.2, "upper_mark_eV": -1.4}}, "shares_within_0.3_eV_of_the_valence_band_top_percent": {"Pd 4d": 68, "O 2p": 22, "Co 3d": 1, "the rest": 8}, "shares_within_0.3_eV_of_the_conduction_band_bottom_percent": {"Pd 4d": 50, "O 2p": 38, "Co 3d": 2, "the rest": 11}, "shares_of_the_highest_filled_state_percent": {"Pd 4d": 60, "O 2p": 29, "Co 3d": 5, "the rest": 7}, "shares_of_the_lowest_empty_state_percent": {"Pd 4d": 51, "O 2p": 37, "Co 3d": 2, "the rest": 10}}, "structure": {"cell": {"a": 7.064, "b": 9.897, "c": 3.129}, "sites": [["Co", "2a", 0, 0, 0], ["Pd", "2b", 0.5, 0, 0], ["Pd", "4f", 0.25, 0.25, 0.5], ["O", "4j", 0, 0.1492, 0.5], ["O", "8p", 0.211, 0.3733, 0]], "relaxed_in": "r²SCAN+U (U = 2.3 eV on Co)", "starting_structure": "a calculated one from the Open Quantum Materials Database"}, "ground_state": {"method": "r²SCAN+U", "program": "our DFT code", "energy_above_hull_meV_per_atom": 0, "magnetic_order": "antiferromagnetic"}, "notes_on_the_results": {"notes": ["The remaining notes are on the crystal's structure and ground state.", "The electrons with a U may settle in several states, and this is the lowest that a search found in this cell."]}, "run_times": {"this_property": ["Our DFT code, r²SCAN+U single point with density of states (20 atoms, 6×6×6 k-mesh, 12×12×12 k-mesh for the density of states, spin-polarised): 57 s on 16 vCPUs (AMD EPYC)."]}}